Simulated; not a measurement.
{"formula": "CaIrO3", "space_group": "Cmcm", "property": "the elastic constants, and the bulk, shear and Young's moduli", "method": {"name": "small strains, starting from the crystal as relaxed in vdW-DF-cx", "program": "VASP 6.6.1", "run_in": "vdW-DF-cx", "as_run": ["VASP strained the relaxed crystal, in vdW-DF-cx."], "in_general": "The cell is strained slightly along each independent direction, its atoms are relaxed, and the elastic constants are read from the stresses, in the ground state's own method and magnetic order. The moduli are Hill's means for a dense polycrystal at 0 K. They say how a perfect crystal gives at first, and nothing of when it yields or breaks. Our DFT code, VASP or ABINIT gives the forces and stresses, and our own scripts fit the constants to them. Outside our DFT code they also relax the atoms, and they correct VASP's stress for its cutoff.", "caveats": ["The ground state's runs didn't search the filling of the open d or f shell, so a state of lower energy, perhaps with a gap, may have been missed."]}, "notes": ["VASP strained the relaxed crystal, in vdW-DF-cx."], "values": {"bulk_modulus_in_GPa": 174, "shear_modulus_in_GPa": 77, "Young's_modulus_in_GPa": 200}, "structure": {"cell": {"a": 3.176, "b": 9.69, "c": 7.273}, "sites": [["Ca", "4c", 0, 0.248, 0.25], ["Ir", "4a", 0, 0, 0], ["O", "4c", 0, 0.9225, 0.25], ["O", "8f", 0, 0.373, 0.55]], "relaxed_in": "vdW-DF-cx", "starting_structure": "a measured one from the Crystallography Open Database"}, "notes_on_the_results": {"notes": ["Elastic constants in GPa (atoms relaxed under strains of about 2%, x along a and y in the plane of a and b): C₁₁ = 387, C₁₂ = 105, C₁₃ = 81.7, C₂₂ = 226, C₂₃ = 127, C₃₃ = 350, C₄₄ = 66.7, C₅₅ = 49.5, C₆₆ = 75.4.", "A polycrystal, by Hill's mean: bulk modulus 174 GPa, shear modulus 76.6 GPa, Young's modulus 200 GPa, Poisson's ratio 0.31."]}, "run_times": {"this_calculation": ["The learned potential PET-OMat, finite-difference Hessian to precondition DFT's relaxation, 7 runs (20 atoms): 14 to 16 s each on 4 vCPUs (AMD EPYC), summing to 1.7 min.", "VASP, vdW-DF-cx relaxation in a fixed cell for the elastic constants, 7 runs (20 atoms, 1,296 k-points, spin-polarised): from 62 min (3 steps) to 3.5 h (4 steps) on 32 vCPUs (AMD EPYC), summing to 19 h.", "Together these used 592 vCPU-hours."]}}